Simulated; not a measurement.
{"formula": "HoNiGe2", "space_group": "Cmcm", "property": "plasma frequency and Fermi velocity", "method": {"name": "r²SCAN", "program": "Our DFT code and BoltzTraP2 26.3.1", "known_error": "In our tests on 28 metals, its plasma frequencies missed the measured ones by 13% in the median and were mostly too high, most of all in the magnets Fe and FeSn, at 1.7 and 2.6 times the measured."}, "notes": ["BoltzTraP2 interpolated the bands from 654 irreducible k-points. The sums over the Fermi surface are at 300 K, without spin–orbit coupling. The plasma frequency is Drude's, unscreened. All electrons are taken to have one mean free path λ, which isn't calculated. Correlations that make electrons heavier are left out.", "The remaining notes are on the crystal's structure and ground state.", "Ho is calculated as trivalent, with its 4f electrons held in the core, so their moment and levels are left out. Its PAW file is pslibrary's, regenerated with an added f projector that was set by agreement with VASP."], "structure": {"cell": {"a": 4.05, "b": 16.658, "c": 4.107}, "sites": [["Ho", "4c", 0, 0.1082, 0.25], ["Ni", "4c", 0, 0.322, 0.25], ["Ge", "4c", 0, 0.4585, 0.25], ["Ge", "4c", 0, 0.7489, 0.25]], "relaxed_in": "r²SCAN", "starting_structure": "a calculated one from the Materials Project"}, "values": {"plasma_frequency_eV": 4.58, "rms_fermi_velocity_1e5_m_per_s": 5.94, "resistivity_times_mean_free_path_1e-16_ohm_m2": 15.1, "lowest_plasma_frequency_eV": 3.55, "highest_plasma_frequency_eV": 5.1, "resistivity_times_mean_free_path_along_best_axis_1e-16_ohm_m2": 12.7, "resistivity_times_mean_free_path_along_worst_axis_1e-16_ohm_m2": 23.5}, "ground_state": {"method": "r²SCAN", "program": "our DFT code", "energy_above_hull_meV_per_atom": 0, "magnetic_order_without_4f_moments": "none"}, "notes_on_the_results": {"notes": ["The plasma frequency is 5.10 eV along a, 4.94 along c and 3.55 along b, with a root mean square of 4.58. On their own k-mesh, these sums have 0.39 states per eV and atom at the Fermi level.", "The resistivity times λ is 12.7 × 10⁻¹⁶ Ω m² along a, 13.0 along c and 23.5 along b, with a harmonic mean of 15.1."]}, "run_times": {"this_property": ["Our DFT code, r²SCAN single point with band energies (8 atoms, 320 k-points, bands at 112 k-points): 22 s on 4 vCPUs (AMD EPYC).", "Our DFT code, r²SCAN single point with band energies, 4 runs (8 atoms, 320 k-points): from 9 s (bands at 265 k-points) to 18 s (bands at 654 k-points) on 16 vCPUs (AMD EPYC), summing to 57 s.", "BoltzTraP2, band interpolation and Boltzmann transport, 3 runs (8 atoms, 5 bands): from 5 s (112 irreducible k-points) to 6 s (654 irreducible k-points) on 4 vCPUs (Intel Xeon), summing to 16 s.", "Together these used 18 vCPU-minutes."]}}